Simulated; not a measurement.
{"formula": "Mg4Pd3In8", "space_group": "P-4m2", "property": "electric field gradients and quadrupole couplings", "method": {"name": "r²SCAN", "program": "dft", "known_error": "In our tests on 74 crystals, 83 quadrupole couplings of various elements lay typically 10% from the measured ones, and within 25% four times in five, though small ones can be far off."}, "notes": ["Spin–orbit coupling is left out, which can move the gradients at and beside In. In our tests it moved some heavy elements' by next to nothing, and Bi's in Bi₂Se₃ by over half."], "caution": "Some of these results are doubtful; see the notes after them.", "values": {"sites": null}, "structure": {"cell": {"a": 4.502, "c": 15.979}, "sites": [["Mg", "2g", 0, 0.5, 0.1026], ["Mg", "2g", 0, 0.5, 0.5975], ["Pd", "1a", 0, 0, 0], ["Pd", "1b", 0.5, 0.5, 0], ["Pd", "1c", 0.5, 0.5, 0.5], ["In", "2e", 0, 0, 0.2576], ["In", "2f", 0.5, 0.5, 0.2504], ["In", "2g", 0, 0.5, 0.4045], ["In", "2g", 0, 0.5, 0.898]], "relaxed_in": "r²SCAN", "starting_structure": "a calculated one from the Alexandria database"}, "ground_state": {"method": "r²SCAN", "program": "dft", "energy_above_hull_meV_per_atom": 64, "magnetic_order": "none"}, "notes_on_the_results": {"notes": ["The gradients are for atoms at rest. Vzz is the tensor's principal value of largest size, in 10²¹ V/m², and η its asymmetry. C_Q is the size of eQVzz/h, for ¹¹⁵In, which has spin 9/2 and Q = +772 mb (Stone, IAEA, INDC(NDS)-0833, 2021). A site's number counts its element's sites in the structure's order. None is given as a value, since a gradient at In didn't settle.", "The gradient at In1 didn't settle, since its Vzz of about −1.65 changes by 0.46 on a coarser mesh of k-points.", "At In2, Vzz = +4.45 along c and η = 0.14, so ¹¹⁵In has C_Q = 83.1 MHz and its highest NQR line at 13.8 MHz. A coarser mesh of k-points changes it by 7%.", "At In3, Vzz = −13.1 at right angles to c and η = 0.39, so ¹¹⁵In has C_Q = 244 MHz and its highest NQR line at 40.1 MHz.", "At In4, Vzz = +5.31 along c and η = 0.47, so ¹¹⁵In has C_Q = 99.2 MHz and its highest NQR line at 16.2 MHz.", "By Löwdin's projections, In2's p orbital along the axis of Vzz holds 0.69 electrons, and the two across it 0.69 each on average; In3's p orbital along the axis of Vzz holds 0.90 electrons, and the two across it 0.71 each on average; In4's p orbital along the axis of Vzz holds 0.70 electrons, and the two across it 0.85 each on average. These counts move charge from anions to cations, so they compare only between sites with like neighbours, and to about 0.03 electron. In our tests an imbalance of under 0.2 electron followed the gradient poorly.", "Vzz at other sites: Mg1 +0.43, Mg2 −1.37, Pd1 +3.84, Pd2 +2.12, Pd3 +0.65.", "At another element's site that isn't called unsure, a coarser mesh of k-points may change the gradient by up to a quarter, or by 0.04 × 10²¹ V/m² where it is small."]}, "run_times": {"this_property": ["r²SCAN single point with electric field gradients (15 atoms, 588 k-points): 23 s on 16 vCPUs (AMD EPYC).", "r²SCAN single point with electric field gradients (15 atoms, 256 k-points): 37 s on 4 vCPUs (AMD EPYC).", "r²SCAN single point (15 atoms, 256 k-points): 52 s on 4 vCPUs (AMD EPYC).", "Together these used 12 vCPU-minutes."]}}